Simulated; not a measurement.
{"material": "amorphous Al₅₀Y₂₈Sc₁₃La₉ oxide", "family": "amorphous high-κ oxides", "design": {"base": "Al", "second": "La", "second_percent": 9, "third": "Y", "third_percent": 28, "fourth": "Sc", "fourth_percent": 13, "nitrogen": 0}, "nominal_atomic_percent": {"Al": 20.0, "La": 3.6, "O": 60.0, "Sc": 5.2, "Y": 11.2}, "method": "One cell of this glass, which learned potentials quenched from the melt and DFT then relaxed. One cell's values scatter about the glass's. Springs kept the hot anions from pairing. So fast a quench leaves more disorder than a real glass has, and the composition may really crystallise or unmix. VASP then calculated the cells in r²SCAN+rVV10 at one k-point, without spin. A learned potential proposes how the ions follow a strain or a field, and directions in which it slides are pinned. That can leave one cell's modulus a fifth too high. The moduli are Voigt's averages, an upper bound. Neighbours are counted within 1.32 times the cation's usual distance to its three nearest anions, and their means are over the cations. The mean bond length averages each kind of bond's median. The formation energy is from the elements' crystals and molecules, with no correction. The electrons' responses are plain r²SCAN's. The spectrum is of independent electrons on a finer mesh, with the empty bands raised by HSE06's shift. Tauc's line is fitted where α is 30,000 to 200,000 per cm, and no gap is given where it ends well below the cells' lowest transitions. The index is at 633 nm, from ε∞ in a finite field, with that spectrum's dispersion.", "check_against_measurements": {"summary": "Against measurements on dense films and bulk glasses of oxides and oxynitrides, this method's mean error, and its root-mean-square error in a change, were: density 1% low and 5% (45 cases); Young's modulus 18% low and 21% (29 cases); index 1% high and 3% (34 cases); dielectric constant κ 3% low and 37% (76 cases); Tauc gap 13% low and 23% (31 cases, and 1 with no value). Over amorphous materials of all sorts, they were 1% high and 2% for 50 bond lengths, and 1% high and 13% for 53 coordination numbers. No formation energy or thermal conductivity was compared.", "properties": {"density": {"bar": "met", "least_change_taken_as_resolved": "12%"}, "Young's modulus": {"bar": "missed, with an error in a change of 21% (23% among films), against a bar of 11% and 64% for predicting no change", "least_change_taken_as_resolved": "26%"}, "refractive index": {"bar": "missed, with an error in a change of 4.1% among films, against a bar of 3.5% and 19% for predicting no change", "least_change_taken_as_resolved": "7%"}, "dielectric constant κ": {"bar": "missed, with an error in a change of 37% (45% among films), against a bar of 15% and 90% for predicting no change", "least_change_taken_as_resolved": "57%"}, "Tauc gap": {"bar": "missed, with an error in a change of 23%, against a bar of 9% and 39% for predicting no change", "least_change_taken_as_resolved": "26%"}, "mean bond length": {"bar": "missed, with an error in a change of 2.7% among films, against a bar of 2% and 22% for predicting no change", "least_change_taken_as_resolved": "4%"}, "mean coordination number": {"bar": "missed, with an error in a change of 13% (15% among films), against a bar of 10% and 69% for predicting no change", "least_change_taken_as_resolved": "17%"}}}, "atoms_in_the_cell": {"Al": 20, "La": 4, "O": 60, "Sc": 5, "Y": 11}, "density_g_per_cm3": 4.282, "mean_coordination": 5.375, "mean_bond_length_angstrom": 2.107, "formation_energy_ev_per_atom": -3.558, "static_dielectric_constant": 15.202, "refractive_index": 1.866, "tauc_gap_ev": 5.941, "electronic_dielectric_constant": 3.404, "hse06_gap_between_levels_at_gamma_ev": 5.417, "failures": ["It gave no elastic constants. They came out unstable, which this method's noise can cause."], "structure_from_the_learned_potential": {"cubic_cell_side_angstrom": 10.771, "positions_angstrom": {"Al": [[8.04, 8.681, 1.426], [10.754, 7.522, 2.132], [5.559, 10.28, 2.684], [5.103, 9.841, 8.48], [4.545, 0.334, 0.115], [7.192, 1.916, 1.364], [3.504, 3.574, 4.576], [9.069, 5.647, 5.043], [8.446, 3.217, 6.952], [6.186, 4.518, 5.449], [10.003, 0.54, 5.782], [3.147, 2.856, 9.519], [2.28, 0.683, 5.308], [3.083, 8.841, 6.76], [5.304, 4.253, 2.315], [7.474, 1.689, 4.527], [5.938, 9.947, 5.39], [10.618, 10.011, 0.63], [3.378, 6.221, 1.936], [1.912, 5.528, 10.295]], "La": [[7.913, 0.264, 9.098], [1.239, 0.173, 8.286], [1.255, 3.63, 6.831], [10.144, 2.998, 10.097]], "O": [[10.015, 3.447, 1.605], [9.96, 3.75, 7.663], [8.037, 2.148, 2.905], [1.731, 3.928, 9.61], [6.045, 6.091, 9.04], [5.329, 0.743, 9.27], [6.429, 8.813, 2.142], [4.804, 9.258, 4.181], [9.971, 1.14, 8.747], [6.457, 3.523, 1.242], [7.121, 2.783, 8.021], [7.675, 7.179, 0.581], [7.954, 4.686, 6.047], [3.063, 10.567, 6.608], [3.343, 1.718, 0.075], [8.551, 4.732, 10.325], [5.846, 6.232, 6.07], [2.006, 5.931, 7.004], [3.704, 6.549, 3.654], [1.053, 6.862, 3.3], [7.156, 8.682, 5.561], [2.026, 8.636, 8.137], [4.517, 3.763, 8.898], [8.841, 9.89, 0.41], [4.399, 4.216, 6.004], [0.966, 8.802, 1.416], [6.316, 2.714, 5.343], [0.781, 1.302, 6.058], [3.415, 7.822, 1.234], [1.029, 2.578, 3.218], [4.961, 5.676, 1.351], [8.127, 6.66, 3.947], [3.288, 6.517, 9.742], [8.021, 1.986, 10.622], [8.983, 7.288, 8.426], [6.05, 0.613, 1.255], [1.982, 0.02, 3.748], [10.121, 9.724, 6.592], [8.691, 1.758, 5.905], [9.613, 0.137, 4.123], [1.965, 4.441, 4.607], [6.223, 4.878, 3.668], [2.707, 2.077, 8.025], [3.928, 10.504, 1.869], [5.808, 10.722, 6.939], [10.205, 6.814, 5.71], [9.784, 4.541, 3.934], [2.296, 8.322, 5.329], [6.505, 0.273, 4.098], [9.39, 8.542, 2.56], [4.633, 8.341, 7.415], [3.975, 9.549, 9.981], [10.094, 6.099, 1.412], [3.396, 1.988, 5.237], [3.964, 3.314, 2.884], [0.515, 9.522, 9.875], [2.104, 5.197, 1.274], [0.352, 0.833, 1.18], [0.621, 6.635, 9.805], [6.513, 8.973, 9.175]], "Sc": [[2.004, 6.415, 4.972], [0.653, 4.518, 2.766], [9.27, 6.525, 10.249], [2.203, 8.35, 10.271], [10.144, 1.675, 2.74]], "Y": [[7.01, 7.477, 7.578], [8.387, 4.899, 2.153], [5.945, 7.186, 4.047], [5.407, 7.483, 10.724], [2.517, 1.49, 2.162], [9.208, 8.677, 4.734], [2.735, 8.879, 3.14], [0.223, 7.507, 7.65], [4.181, 5.803, 7.752], [6.585, 3.979, 9.752], [4.913, 2.047, 7.123]]}}, "structure_relaxed_by_dft": {"cubic_cell_side_angstrom": 10.811, "positions_angstrom": {"Al": [[8.119, 8.672, 1.469], [10.792, 7.509, 2.252], [5.599, 10.33, 2.674], [5.152, 9.861, 8.487], [4.592, 0.336, 0.107], [7.216, 1.93, 1.383], [3.537, 3.524, 4.576], [9.028, 5.688, 5.036], [8.472, 3.298, 6.983], [6.16, 4.553, 5.442], [9.982, 0.646, 5.75], [3.137, 2.833, 9.546], [2.279, 0.685, 5.312], [3.041, 8.839, 6.808], [5.309, 4.248, 2.292], [7.457, 1.754, 4.534], [5.939, 10.005, 5.377], [10.751, 10.02, 0.741], [3.45, 6.258, 1.858], [1.912, 5.537, 10.351]], "La": [[7.97, 0.248, 9.204], [1.112, 0.106, 8.203], [1.275, 3.592, 6.826], [10.162, 3.054, 10.13]], "O": [[10.077, 3.499, 1.617], [10.005, 3.867, 7.651], [8.033, 2.237, 2.924], [1.741, 3.918, 9.701], [6.072, 6.113, 9.041], [5.409, 0.724, 9.303], [6.505, 8.878, 2.159], [4.837, 9.306, 4.152], [9.979, 1.213, 8.751], [6.453, 3.507, 1.212], [7.175, 2.835, 8.08], [7.679, 7.17, 0.642], [7.915, 4.731, 6.057], [2.97, 10.555, 6.617], [3.407, 1.727, 0.076], [8.552, 4.759, 10.396], [5.832, 6.275, 6.064], [2.01, 5.895, 6.99], [3.757, 6.585, 3.573], [0.98, 6.787, 3.456], [7.139, 8.723, 5.569], [1.922, 8.59, 8.145], [4.508, 3.745, 8.897], [9.014, 9.746, 0.354], [4.376, 4.264, 5.999], [0.99, 8.744, 1.51], [6.278, 2.743, 5.37], [0.757, 1.349, 5.983], [3.503, 7.875, 1.205], [1.061, 2.604, 3.208], [4.999, 5.656, 1.276], [8.113, 6.666, 3.884], [3.281, 6.518, 9.766], [8.139, 1.938, 10.739], [9.031, 7.33, 8.529], [6.111, 0.597, 1.239], [2.032, 0.012, 3.75], [10.026, 9.913, 6.616], [8.7, 1.877, 5.883], [9.595, 0.204, 4.107], [2.005, 4.405, 4.612], [6.209, 4.888, 3.655], [2.66, 2.025, 8.075], [3.969, 10.546, 1.848], [5.762, 10.759, 6.934], [9.978, 6.923, 5.823], [9.806, 4.559, 3.983], [2.369, 8.285, 5.327], [6.512, 0.313, 4.104], [9.45, 8.583, 2.632], [4.595, 8.36, 7.48], [4.069, 9.566, 10.006], [10.114, 6.14, 1.457], [3.42, 1.973, 5.31], [3.986, 3.286, 2.883], [0.866, 9.802, 10.105], [2.101, 5.288, 1.299], [0.335, 0.825, 1.297], [0.583, 6.59, 9.856], [6.583, 8.982, 9.138]], "Sc": [[2.206, 6.368, 4.94], [0.656, 4.561, 2.814], [9.294, 6.561, 10.342], [2.309, 8.416, 10.311], [10.173, 1.751, 2.772]], "Y": [[7.096, 7.466, 7.566], [8.406, 4.913, 2.162], [5.982, 7.231, 4.034], [5.492, 7.525, 10.729], [2.496, 1.471, 2.13], [9.205, 8.781, 4.797], [2.788, 8.916, 3.141], [0.244, 7.266, 7.694], [4.201, 5.83, 7.786], [6.571, 4.027, 9.794], [4.943, 2.06, 7.167]]}}, "run_times": ["melt and quench on the learned potential PET-MAD-S 1.6 (with VASP's single points, to correct its pressure), 6 runs (100 atoms): 7,081 to 7,346 s each on 4 vCPUs (AMD EPYC).", "r²SCAN+rVV10 relaxation in VASP, 6 runs (100 atoms): 462 to 2,077 s each on 16 vCPUs (AMD EPYC).", "r²SCAN response to a field in VASP, 4 runs (100 atoms): 1,156 to 3,477 s each on 16 vCPUs (AMD EPYC, Intel Xeon).", "r²SCAN+rVV10 force constants in VASP, 4 runs (100 atoms): 591 to 1,553 s each on 16 vCPUs (AMD EPYC, Intel Xeon).", "r²SCAN+rVV10 elastic constants in VASP, 5 runs (100 atoms): 887 to 1,405 s each on 16 vCPUs (AMD EPYC, Intel Xeon).", "HSE06 levels in VASP, 4 runs (100 atoms): 141 to 358 s each on 16 vCPUs (AMD EPYC, Intel Xeon).", "r²SCAN optical spectrum in VASP, 4 runs (100 atoms): 916 to 1,004 s each on 16 vCPUs (AMD EPYC).", "r²SCAN+rVV10 elastic constants in VASP, with no result: 785 s on 16 vCPUs (Intel Xeon)."]}